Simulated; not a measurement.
{"series": "The residual resistivity of aluminides with Ag on sites of Al, about 12 for each 100 of all the crystal's sites", "what_changes": "the host", "about": "These values are gathered from the members' own records, and the series may have further members that aren't given here. A pair of members is compared in the methods that have both. The methods disagree on it if two put it in opposite orders, each by more than any stated margin, and it's otherwise too close to tell if one is within that margin. Signs are counted likewise. A percentage is null where the mean size is within the margin. Agreement between methods doesn't show that they're right.", "quantities": [{"quantity": "the residual resistivity, in µΩ·cm", "methods_and_checks": ["The Kubo–Greenwood formula on plane-wave DFT in VASP, with our own extrapolation from an added scattering rate η to none, in three random supercells of about 200 sites, with their atoms at rest after relaxations by a learned potential and then PBEsol. The cells' scatter leaves a value unsure by several per cent or more, in all the methods alike, so close members' order is unsure. We didn't calculate whether a crystal would hold so much disorder. We compared about 680 of our results with about 3 defects for each 100 sites, in PBEsol, with the dilute limit by another method and program, which they needn't match exactly. In hosts with ample carriers, about 530 defects with no spin gave a median of 0.99 times that limit, with four fifths between 0.78 and 1.22 times, and all between 0.3 and 2.5. Another 70 weak scatterers, whose limit is under 5 µΩ·cm, gave 0.8 to 2.3 times, and 34 that were run with spin 0.2 to 1.9. In semimetals and other hosts with few carriers, 46 gave 0.1 to 3.3 times. That leaves out the cases that we call unresolved and ten whose guests lay in another place, and no larger amount was compared. The functionals share these errors, so their spread is no bound on them. This method narrowly passed its lab check on crystals. r²SCAN (or PBEsol, for three with moments) was off by a factor of 1.32 on average, where our limit for passing is 1.35, against the measured residual resistivities of 21 crystals with 2 to 26% of vacancies or solutes. It gave 0.6 to 1.3 times the measured value, but 3.5 times for one nitride whose perfect crystal is unstable. It put in the right order all ten pairs that differ only in amount, and whose measured values differ by over 20%. None had interstitials or exchanged atoms, and none was of NiAl, TiN, Ru, Mo, Rh or Ir."], "members": [{"member": "Al3Sc (L12), with 12.0 for each 100 of all its sites, which is 16% of its Al sites", "r²SCAN": 64.3, "PBEsol": 63.5, "LDA": 63.9}, {"member": "CuAl2 (θ phase), with 11.9 for each 100 of all its sites, which is 18% of its Al sites", "r²SCAN": 31.7, "PBEsol": 28.5, "LDA": 27.8}, {"member": "NiAl (CsCl type), with 11.8 for each 100 of all its sites, which is 24% of its Al sites", "r²SCAN": 16.4, "PBEsol": 16.2, "LDA": 16.1}], "agreement": {"margin": 2.0, "all methods": {"on_each_member's_sign": {"agree": 3, "disagree": 0}, "on_each_pair's_order": {"agree": 3, "disagree": 0}}, "PBEsol against r²SCAN": {"on_each_member's_sign": {"agree": 3, "disagree": 0}, "on_each_pair's_order": {"agree": 3, "disagree": 0}, "mean_difference": -1.4, "mean_absolute_difference_as_percent_of_the_mean_size": 3.7, "mean_absolute_difference_in_changes_between_members_as_percent_of_their_mean_size": 6.3}, "LDA against r²SCAN": {"on_each_member's_sign": {"agree": 3, "disagree": 0}, "on_each_pair's_order": {"agree": 3, "disagree": 0}, "mean_difference": -1.53, "mean_absolute_difference_as_percent_of_the_mean_size": 4.1, "mean_absolute_difference_in_changes_between_members_as_percent_of_their_mean_size": 7.5}}}]}